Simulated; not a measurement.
{"formula": "MgRuGe", "space_group": "I4mm", "property": "optical response and colour of a metal", "method": {"name": "r²SCAN", "program": "dft", "known_error": "In our tests on 21 metals, its reflectance near 633 nm missed the measured one by 4 percentage points in the median, but by 19 to 28 in copper, TiN and AuAl₂, and in an earlier test by 38 in VN."}, "notes": ["The spectrum is that of independent particles, without local fields or spin–orbit coupling. The free electrons' damping isn't calculated, but taken as 0.1 eV. The transitions between bands are smeared by 0.1 eV, and their lifetimes, which would smooth peaks and dips, are left out.", "A reflectance is a flat surface's at normal incidence, and the colour is that of its mirror reflection in daylight. They and ε are means over polarisations. The film is free-standing and has that mean ε, and the sunlight is AM1.5G. The sphere is far smaller than the wavelength, and a value for a range is a mean over photon energy. The dip is the lowest clear local minimum from 390 to 750 nm, and its place is only rough.", "The lowest plasmon is taken as the first energy at which ε₁ rises through zero with an ε₂ under 2, or under 5 if that zero is sharp. The strongest peak of energy loss can lie far higher. Over 8 eV ε₁ often grazes zero, so the plasmon can be many eV wide, and another zero could have counted. Its energy hasn't been tested against measurement."], "structure": {"cell": {"a": 3.166, "c": 9.089}, "sites": [["Mg", "2a", 0, 0, 0], ["Ru", "2a", 0, 0, 0.317], ["Ge", "2a", 0, 0, 0.6893]], "relaxed_in": "r²SCAN", "starting_structure": "a calculated one from the Alexandria database"}, "values": {"unscreened_plasma_energy_of_free_electrons_eV": 1.56, "least_unscreened_plasma_energy_over_polarisations_eV": 1.43, "polarisation_of_plasmon_and_onset": "along c", "lowest_plasmon_eV": 18.15, "interband_onset_eV": 0.95, "reflectance_percent": {"450 nm": 52, "550 nm": 49, "633 nm": 48, "650 nm": 49}, "permittivity_at_633_nm": {"ε1": 13, "ε2": 19}, "dip_in_reflectance": {"wavelength_nm": 600, "reflectance_percent": 46}, "interband_ε2": {"0.5 eV": 0.0, "0.75 eV": 0.16, "1 eV": 3.1, "1.25 eV": 11, "1.5 eV": 23, "2 eV": 18, "3 eV": 20, "5 eV": 18}, "colour_CIELAB": {"L*": 75, "a*": -2, "b*": -3, "C*": 4}, "sunlight_absorbed_by_an_opaque_piece_percent": 51, "daylight_through_a_10_nm_film_percent": 20, "width_of_hyperbolic_range_eV": 0.0, "absorption_of_a_small_sphere_in_water_um2_per_um3": {"400 to 700 nm": 8.6, "700 to 1350 nm": 1.8}, "mean_interband_ε2_from_800_to_2500_nm": 7.1}, "ground_state": {"method": "r²SCAN", "program": "dft", "energy_above_hull_meV_per_atom": 44, "magnetic_order": "none"}, "notes_on_the_results": {"notes": ["The free electrons' plasma energy is 1.56 eV (1.4 across c and 1.8 along c). The plasmon is given for light polarised along c, where the crystal conducts best. That polarisation's ε₁ first rises through zero at 0.37 eV, but with an ε₂ of 6.1 that is too damped to count as a plasmon. The lowest zero that is sharp, or has little loss, is the plasmon at 18.15 eV.", "Up to 8 eV, the mean ε₂ of the transitions between bands has local peaks of 24 at 1.7 eV, 25 at 2.5 eV and 19 at 4.9 eV. For light polarised along c, the ε₂ of the transitions between bands first reaches 1 at 0.95 eV. A clear window, in which it stays under 1 just above the plasmon, is looked for only where the plasmon lies under 5 eV.", "Between 0.5 and 5 eV, a small sphere of it in water absorbs with its most prominent peak at 3.73 eV, where its cross-section for each volume is 28 μm² per μm³ and ε is −0.18 + 13i for the polarisation that absorbs most. The sphere's plasmon needs ε₁ near −3.5 and a small ε₂.", "From 3.42 eV to 3.76 eV, ε₁ is negative for one polarisation and positive for another, and that is the widest of several such stretches. But to count as hyperbolic it has to be larger in size than ε₂ in both, and no such range is 0.05 eV wide. Within that stretch it comes nearest at 3.60 eV, where ε is 1.8 + 12i across c and −0.66 + 14i along c.", "The remaining notes are on the crystal's structure and ground state.", "The crystal lies 44 meV per atom above another structure of this formula, one from OQMD in space group P4/nmm."]}, "run_times": {"this_property": ["r²SCAN single point with independent-particle optics (3 atoms, 1,600 k-points, 800-point k-mesh for the optics, 40 bands, k·p interpolation between the k-points): 34 s on 4 vCPUs (Intel Xeon)."]}}